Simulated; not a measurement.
{"formula": "K2HgSn", "space_group": "Cmcm", "property": "refractive index and optical absorption", "method": {"name": "r²SCAN by independent particles, moved to HSE06's gap, without excitons, local fields, phonons or spin–orbit coupling", "program": "dft", "known_error": "In our tests on 54 crystals with direct gaps over 1.2 eV, it missed the refractive index measured below the gap by 3% on average, while Abbe numbers were about a quarter too high, and absorption near the edge was often only half the measured."}, "notes": ["If p, d or f levels of Hg form a band edge, spin–orbit coupling mixes them, which can brighten a weak or forbidden transition, though not one that parity forbids, and can shrink the spread between polarisations.", "Coordinates of k are in the reciprocal axes of the conventional cell."], "caution": "The crystal's structure or ground state is in some doubt; see the notes after the results.", "structure": {"cell": {"a": 10.872, "b": 8.327, "c": 6.649}, "sites": [["K", "8g", 0.1717, 0.3472, 0.25], ["Hg", "4a", 0, 0, 0], ["Sn", "4c", 0, 0.7328, 0.25]], "relaxed_in": "r²SCAN", "starting_structure": "a calculated one from the Alexandria database"}, "values": {"refractive_index_at_long_wavelengths": 3.65, "electronic_permittivity": 13.3, "refractive_index_at_589_nm": 4.3, "refractive_index_at_589_nm_by_polarisation": {"along a": 2.15, "along b": 5.34, "along c": 4.72}, "birefringence_at_long_wavelengths": 0.862, "birefringence_at_589_nm": 3.193, "abbe_number": null, "onset_of_direct_absorption_at_1_per_μm_eV": 0.55, "onset_above_band_gap_eV": 0.28, "onset_of_direct_absorption_at_10_per_μm_eV": 1.42, "direct_absorption_at_589_nm_per_μm": 76, "efficiency_of_an_ideal_solar_cell_0.5_μm_thick_by_direct_absorption_percent": 3.2}, "ground_state": {"method": "r²SCAN", "program": "dft", "energy_above_hull_meV_per_atom": 0, "magnetic_order": "none"}, "notes_on_the_results": {"notes": ["Every transition is moved up by 0.13 eV, which makes the least direct gap 0.54 eV, as in HSE06. The band gap in HSE06 is 0.26 eV, and without phonons nothing is absorbed between the two.", "The transition across r²SCAN's least direct gap, at the zone-boundary point k = (1, 0, 0), is weak: its Kane energy 2|p|²/m is 0.43 eV, as a mean over polarisations (1.3 along a, 0.00 along b and 0.00 along c). The first transition at that point whose mean Kane energy is 1 eV or more lies 1.44 eV higher.", "Some polarisation reaches 1 per μm at 0.54 eV, and at 0.89 eV all of them do, a spread of 0.35 eV. By axis, it is first reached at 0.54 eV along a, 0.79 eV along b and 0.89 eV along c.", "Up to 8 eV, the mean ε₂, smoothed by 0.1 eV, has peaks of 28 at 2.1 eV and 4.2 at 5.5 eV.", "Light of 589 nm lies above the direct gap, so the index there is the real part of a complex one, which we haven't tested and which can change fast with the wavelength. The mean index doesn't rise from 656 nm to 486, where it is 4.44 and 1.70, so it has no Abbe number.", "Sunlight (AM1.5G) offers 69.0 mA/cm² above the band gap of 0.26 eV, of which a film 500 nm thick on a mirror, with no reflection at its front, absorbs 63.6 by direct transitions. With only the radiative loss of a perfect absorber with that gap, a film's efficiency would be 3.2%.", "The onsets share the error of HSE06's gap. In our tests on 27 semiconductors to which it gave under 1 eV, HSE06 missed the measured gap by 0.2 eV on average.", "The remaining notes are on the crystal's structure and ground state.", "In r²SCAN, a gap as narrow as this crystal's is often half the real one, or less."]}, "run_times": {"this_property": ["HSE06 single point with band energies, 2 runs (8 atoms, 60 k-points, bands at 5 k-points): 23 to 24 s each on 16 vCPUs (AMD EPYC).", "r²SCAN single point with independent-particle optics (8 atoms, 128 k-points, 64-point k-mesh for the optics, 104 bands, k·p interpolation between the k-points): 63 s on 4 vCPUs (AMD EPYC).", "r²SCAN single point with independent-particle optics (8 atoms, 128 k-points, 1 k-point for the optics, 12 empty bands): 23 s on 4 vCPUs (AMD EPYC).", "Together these used 18 vCPU-minutes."]}}